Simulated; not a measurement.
{"formula": "CuAu8Si2", "space_group": "Immm", "property": "orbital make-up of the electronic states", "method": {"name": "r²SCAN, with Löwdin's projections of the states", "program": "our DFT code", "known_error": "In our tests on 61 crystals, our DFT code and VASP agreed within 0.05 eV on a centre and 1 point on a share nine times in ten, but another choice of orbitals often changes a share by 10 to 60% of itself, and typically moves a centre by 0.1 eV, or by 0.3 for an early metal's d and 0.7 for a metal's p."}, "notes": ["Our DFT code projects the states on free atoms' orbitals, made orthogonal by Löwdin's method, and our own script averages over energy, so counts and shares are approximate.", "A shell's centre is the mean energy of the middle 80% of its filled states, over all its element's atoms, and its marks are the means around their 10% and 90% points. Its count includes its share of the bonds, so a formally empty shell has one too.", "Energies are from the Fermi level, and states are counted down to −12 eV, or −17 for Si 3p. A shell may have gaps between its marks, so its centre is a mean and needn't be a level. Weight in a distant band can pull a mark far out, and the centre too.", "Densities of states are of both spins, and are converged to about 5%, except beside narrow peaks and in dips. Those at the Fermi level are averaged over about 0.1 eV, so beside a steep edge they take in its tail.", "These states are calculated without spin–orbit coupling, which would split Au 5d."], "caution": "Some of these results are doubtful; see the notes after them.", "structure": {"cell": {"a": 4.525, "b": 7.891, "c": 10.762}, "sites": [["Cu", "2a", 0, 0, 0], ["Au", "4h", 0, 0.2899, 0.5], ["Au", "4i", 0, 0, 0.2672], ["Au", "8l", 0, 0.3199, 0.1328], ["Si", "4j", 0.5, 0, 0.1711]], "relaxed_in": "r²SCAN", "starting_structure": "a calculated one from the Alexandria database"}, "values": {"filled_shells": {"Cu 3d": {"electrons_per_atom": 9.8, "centre_eV": -2.77, "lower_mark_eV": -4.4, "upper_mark_eV": -2.1}, "Au 5d": {"electrons_per_atom": 9.7, "centre_eV": -4.9, "lower_mark_eV": -6.8, "upper_mark_eV": -2.9}, "Si 3p": {"electrons_per_atom": 3.1, "centre_eV": -4.87, "lower_mark_eV": -7.9, "upper_mark_eV": -0.7}}, "states_at_the_fermi_level_per_eV_per_atom": 0.3, "mean_states_per_eV_per_atom_in_ranges_from_the_fermi_level": {"−1.5 to 0 eV": 0.31, "−0.3 to 0 eV": 0.31, "0 to 0.3 eV": 0.3, "0 to 1.5 eV": 0.29}, "shares_at_the_fermi_level_percent": {"Si 3p": 25, "Au 5d": 23, "Cu 3d": 3, "the rest": 48}, "states_at_the_fermi_level_per_eV_per_atom_of_its_element": {"Cu 3d": 0.11, "Au 5d": 0.094, "Si 3p": 0.41}}, "ground_state": {"method": "r²SCAN", "program": "our DFT code", "energy_above_hull_meV_per_atom": 109, "magnetic_order": "none"}, "notes_on_the_results": {"notes": ["Within 1.5 eV of the Fermi level the density of states, per eV and atom and averaged over about 0.1 eV, is highest (0.35) at −0.90 eV. Within 1.5 eV of the Fermi level it is lowest (0.26) at +0.45 eV.", "The rest of the states lies in shells that aren't named, such as most elements' outer s, or in no orbital, as between the atoms. At the Fermi level it is so large that the named shells are a poor description. Most metals' empty p shells aren't projected on, so their neighbours' counts and shares take in part of that weight.", "The remaining notes are on the crystal's structure and ground state.", "The crystal's relaxation began in space group C2/m with 11 atoms in the primitive cell, and ended within 0.03 Å of the higher symmetry of space group Immm."]}, "run_times": {"this_property": ["Our DFT code, r²SCAN single point with density of states (11 atoms, 324 k-points, 2,057-point k-mesh for the density of states): 63 s on 16 vCPUs (Intel Xeon)."]}}